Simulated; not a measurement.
{"series": "Water molecules in amorphous InGaZnO₄", "what_changes": "its density, by the room that its melt was given", "about": "These values are gathered from the members' own records, and the series may have further members that aren't given here. A pair of members is compared in the methods that have both. The methods disagree on it if two put it in opposite orders, each by more than any stated margin, and it's otherwise too close to tell if one is within that margin. Signs are counted likewise. A percentage is null where the mean size is within the margin. Agreement between methods doesn't show that they're right.", "quantities": [{"quantity": "the mean over sites of the formation energy at charge 0, as two hydroxyls, in eV", "methods_and_checks": ["Plane-wave PAW DFT in our DFT code, in periodic amorphous cells of about 72 metal atoms that a learned potential quenched and r²SCAN relaxed. r²SCAN found the structures, and the hybrids are single points there. DD-PBE0 has 1/ε∞ of exact exchange, and HISS is a double range-separated hybrid. Each site is an O that was chosen beside its cell's widest void. \"HSE06, relaxed\" is no single point, but has each structure converged again in HSE06. At each charge DFT relaxed starting structures about the site. Where a first round of those gave a form of the wanted sort, with an even number of electrons, a learned potential proposed more. The lowest form of that sort was taken, which needn't be the lowest in the cell. Where hops were searched, it then settled, step by step, into any lower minimum that it reaches with its charge kept, either over less than 0.2 eV or, if that minimum is no hop away, by a way no higher than its lowest hop. The film wasn't annealed about it. Only the neutral molecule was searched, whole or split into two hydroxyls. For those, each H in turn was also tried on every O within 6 Å of the chosen one, so they needn't be neighbours. The first starts lay within about 3.5 Å of the chosen O, and were followed wherever they relaxed to. No dispersion correction was added, which would lower a molecule's energy in the film. Its turning and rattling are treated as harmonic vibrations, which is crude in a wide void. A formation energy counts from the free molecule at rest. A site that has no such form, as one that traps nothing, has no value. Two sites that lead to one form count once. The methods share their sites, so they can agree on a difference that is only the sites' scatter. At 30 sites of ten such defects in three compositions, r²SCAN's search was repeated with up to twice the starts and other random shakes. Of their 55 forms, 51 kept their energy within 0.05 eV. The other four differed by 0.3 to 0.5 eV (20 to 35% of r²SCAN's mean gap), two each way, so a search can miss a lower form. In cells four times as large, relaxed again in r²SCAN at the lower cutoff and with no new search, 55 formation energies moved by 0.13 eV, and 39 levels by 0.12 (root mean squares; both about 9% of that gap). Those of charged added O, of two holes and of two trapped electrons moved by up to 0.5. At the same structures, 16 r²SCAN levels differed in VASP by 0.04 eV, and 47 formation energies by 0.08 (root mean squares; 3 and 6% of that gap). No energy or level of this defect in an amorphous film was compared with a measurement, so those and their trends with composition are unchecked. In crystals, the enthalpies of making Zn(OH)₂, GaOOH and In(OH)₃ from their metals' oxides and water vapour were compared with measured ones, at 298 K and with r²SCAN's harmonic modes. HSE06's were 20% off (0.14 eV for each H₂O; a root mean square), within our bar of 0.2 eV, DD-PBE0's 19%, HISS's 18% and r²SCAN's 6%. HSE06's changes between metals were off by 97% of the measured changes (0.2 eV), which misses our bar of 50%, mostly as it binds GaOOH's water too weakly. The other hybrids' were about as far off, and r²SCAN's by 25%."], "members": [{"member": "5.84 g/cm³, cooled at 10 K/ps", "note": "Over 8 of 8 sites, with a standard error of about 0.11.", "r²SCAN": -1.14, "HSE06": -0.83, "DD-PBE0": -0.87, "HISS": -0.98, "HSE06, relaxed": -0.83}, {"member": "5.53 g/cm³, cooled at 10 K/ps", "note": "Over 8 of 8 sites, with a standard error of about 0.13.", "r²SCAN": -1.42, "HSE06": -1.12, "DD-PBE0": -1.17, "HISS": -1.3, "HSE06, relaxed": -1.11}, {"member": "5.24 g/cm³, cooled at 10 K/ps", "note": "Over 8 of 8 sites, with a standard error of about 0.07.", "r²SCAN": -1.25, "HSE06": -1.03, "DD-PBE0": -1.08, "HISS": -1.17, "HSE06, relaxed": -1.03}, {"member": "4.75 g/cm³, cooled at 10 K/ps", "note": "Over 8 of 8 sites, with a standard error of about 0.15.", "r²SCAN": -1.62, "HSE06": -1.46, "DD-PBE0": -1.5, "HISS": -1.56, "HSE06, relaxed": -1.47}], "agreement": {"margin": 0.21, "all methods": {"on_each_member's_sign": {"agree": 4, "disagree": 0}, "on_each_pair's_order": {"agree": 3, "disagree": 0, "too_close_to_tell": 3}}, "HSE06 against r²SCAN": {"on_each_member's_sign": {"agree": 4, "disagree": 0}, "on_each_pair's_order": {"agree": 3, "disagree": 0, "too_close_to_tell": 3}, "mean_difference": 0.247, "mean_absolute_difference_as_percent_of_the_mean_size": 18.2, "mean_absolute_difference_in_changes_between_members_as_percent_of_their_mean_size": 32.9}, "DD-PBE0 against r²SCAN": {"on_each_member's_sign": {"agree": 4, "disagree": 0}, "on_each_pair's_order": {"agree": 3, "disagree": 0, "too_close_to_tell": 3}, "mean_difference": 0.202, "mean_absolute_difference_as_percent_of_the_mean_size": 14.9, "mean_absolute_difference_in_changes_between_members_as_percent_of_their_mean_size": 32.9}, "HISS against r²SCAN": {"on_each_member's_sign": {"agree": 4, "disagree": 0}, "on_each_pair's_order": {"agree": 3, "disagree": 0, "too_close_to_tell": 3}, "mean_difference": 0.105, "mean_absolute_difference_as_percent_of_the_mean_size": 7.7, "mean_absolute_difference_in_changes_between_members_as_percent_of_their_mean_size": 21.1}, "HSE06, relaxed against r²SCAN": {"on_each_member's_sign": {"agree": 4, "disagree": 0}, "on_each_pair's_order": {"agree": 3, "disagree": 0, "too_close_to_tell": 3}, "mean_difference": 0.247, "mean_absolute_difference_as_percent_of_the_mean_size": 18.2, "mean_absolute_difference_in_changes_between_members_as_percent_of_their_mean_size": 35.4}}}, {"quantity": "the mean over sites of the formation energy at charge 0, as a whole molecule, in eV", "methods_and_checks": ["Plane-wave PAW DFT in our DFT code, in periodic amorphous cells of about 72 metal atoms that a learned potential quenched and r²SCAN relaxed. r²SCAN found the structures, and the hybrids are single points there. DD-PBE0 has 1/ε∞ of exact exchange, and HISS is a double range-separated hybrid. Each site is an O that was chosen beside its cell's widest void. \"HSE06, relaxed\" is no single point, but has each structure converged again in HSE06. At each charge DFT relaxed starting structures about the site. Where a first round of those gave a form of the wanted sort, with an even number of electrons, a learned potential proposed more. The lowest form of that sort was taken, which needn't be the lowest in the cell. Where hops were searched, it then settled, step by step, into any lower minimum that it reaches with its charge kept, either over less than 0.2 eV or, if that minimum is no hop away, by a way no higher than its lowest hop. The film wasn't annealed about it. Only the neutral molecule was searched, whole or split into two hydroxyls. For those, each H in turn was also tried on every O within 6 Å of the chosen one, so they needn't be neighbours. The first starts lay within about 3.5 Å of the chosen O, and were followed wherever they relaxed to. No dispersion correction was added, which would lower a molecule's energy in the film. Its turning and rattling are treated as harmonic vibrations, which is crude in a wide void. A formation energy counts from the free molecule at rest. A site that has no such form, as one that traps nothing, has no value. Two sites that lead to one form count once. The methods share their sites, so they can agree on a difference that is only the sites' scatter. At 30 sites of ten such defects in three compositions, r²SCAN's search was repeated with up to twice the starts and other random shakes. Of their 55 forms, 51 kept their energy within 0.05 eV. The other four differed by 0.3 to 0.5 eV (20 to 35% of r²SCAN's mean gap), two each way, so a search can miss a lower form. In cells four times as large, relaxed again in r²SCAN at the lower cutoff and with no new search, 55 formation energies moved by 0.13 eV, and 39 levels by 0.12 (root mean squares; both about 9% of that gap). Those of charged added O, of two holes and of two trapped electrons moved by up to 0.5. At the same structures, 16 r²SCAN levels differed in VASP by 0.04 eV, and 47 formation energies by 0.08 (root mean squares; 3 and 6% of that gap). No energy or level of this defect in an amorphous film was compared with a measurement, so those and their trends with composition are unchecked. In crystals, the enthalpies of making Zn(OH)₂, GaOOH and In(OH)₃ from their metals' oxides and water vapour were compared with measured ones, at 298 K and with r²SCAN's harmonic modes. HSE06's were 20% off (0.14 eV for each H₂O; a root mean square), within our bar of 0.2 eV, DD-PBE0's 19%, HISS's 18% and r²SCAN's 6%. HSE06's changes between metals were off by 97% of the measured changes (0.2 eV), which misses our bar of 50%, mostly as it binds GaOOH's water too weakly. The other hybrids' were about as far off, and r²SCAN's by 25%."], "members": [{"member": "5.84 g/cm³, cooled at 10 K/ps", "note": "Over 8 of 8 sites, with a standard error of about 0.08.", "r²SCAN": -0.81, "HSE06": -0.49, "DD-PBE0": -0.52, "HISS": -0.58, "HSE06, relaxed": -0.49}, {"member": "5.53 g/cm³, cooled at 10 K/ps", "note": "Over 8 of 8 sites, with a standard error of about 0.07.", "r²SCAN": -0.99, "HSE06": -0.71, "DD-PBE0": -0.73, "HISS": -0.78, "HSE06, relaxed": -0.7}, {"member": "5.24 g/cm³, cooled at 10 K/ps", "note": "Over 8 of 8 sites, with a standard error of about 0.08.", "r²SCAN": -1.02, "HSE06": -0.75, "DD-PBE0": -0.77, "HISS": -0.8, "HSE06, relaxed": -0.75}, {"member": "4.75 g/cm³, cooled at 10 K/ps", "note": "Over 8 of 8 sites, with a standard error of about 0.08.", "r²SCAN": -1.17, "HSE06": -1.0, "DD-PBE0": -1.01, "HISS": -1.04, "HSE06, relaxed": -1.0}], "agreement": {"margin": 0.12, "all methods": {"on_each_member's_sign": {"agree": 4, "disagree": 0}, "on_each_pair's_order": {"agree": 5, "disagree": 0, "too_close_to_tell": 1}}, "HSE06 against r²SCAN": {"on_each_member's_sign": {"agree": 4, "disagree": 0}, "on_each_pair's_order": {"agree": 5, "disagree": 0, "too_close_to_tell": 1}, "mean_difference": 0.26, "mean_absolute_difference_as_percent_of_the_mean_size": 26.1, "mean_absolute_difference_in_changes_between_members_as_percent_of_their_mean_size": 41.4}, "DD-PBE0 against r²SCAN": {"on_each_member's_sign": {"agree": 4, "disagree": 0}, "on_each_pair's_order": {"agree": 5, "disagree": 0, "too_close_to_tell": 1}, "mean_difference": 0.24, "mean_absolute_difference_as_percent_of_the_mean_size": 24.1, "mean_absolute_difference_in_changes_between_members_as_percent_of_their_mean_size": 36.0}, "HISS against r²SCAN": {"on_each_member's_sign": {"agree": 4, "disagree": 0}, "on_each_pair's_order": {"agree": 5, "disagree": 0, "too_close_to_tell": 1}, "mean_difference": 0.197, "mean_absolute_difference_as_percent_of_the_mean_size": 19.8, "mean_absolute_difference_in_changes_between_members_as_percent_of_their_mean_size": 27.9}, "HSE06, relaxed against r²SCAN": {"on_each_member's_sign": {"agree": 4, "disagree": 0}, "on_each_pair's_order": {"agree": 5, "disagree": 0, "too_close_to_tell": 1}, "mean_difference": 0.263, "mean_absolute_difference_as_percent_of_the_mean_size": 26.3, "mean_absolute_difference_in_changes_between_members_as_percent_of_their_mean_size": 42.3}}}, {"quantity": "the mean over sites of the energy of the lowest two hydroxyls over the lowest whole molecule's, in eV", "methods_and_checks": ["Plane-wave PAW DFT in our DFT code, in periodic amorphous cells of about 72 metal atoms that a learned potential quenched and r²SCAN relaxed. r²SCAN found the structures, and the hybrids are single points there. DD-PBE0 has 1/ε∞ of exact exchange, and HISS is a double range-separated hybrid. Each site is an O that was chosen beside its cell's widest void. \"HSE06, relaxed\" is no single point, but has each structure converged again in HSE06. At each charge DFT relaxed starting structures about the site. Where a first round of those gave a form of the wanted sort, with an even number of electrons, a learned potential proposed more. The lowest form of that sort was taken, which needn't be the lowest in the cell. Where hops were searched, it then settled, step by step, into any lower minimum that it reaches with its charge kept, either over less than 0.2 eV or, if that minimum is no hop away, by a way no higher than its lowest hop. The film wasn't annealed about it. Only the neutral molecule was searched, whole or split into two hydroxyls. For those, each H in turn was also tried on every O within 6 Å of the chosen one, so they needn't be neighbours. The first starts lay within about 3.5 Å of the chosen O, and were followed wherever they relaxed to. No dispersion correction was added, which would lower a molecule's energy in the film. Its turning and rattling are treated as harmonic vibrations, which is crude in a wide void. A formation energy counts from the free molecule at rest. A site that has no such form, as one that traps nothing, has no value. Two sites that lead to one form count once. The methods share their sites, so they can agree on a difference that is only the sites' scatter. At 30 sites of ten such defects in three compositions, r²SCAN's search was repeated with up to twice the starts and other random shakes. Of their 55 forms, 51 kept their energy within 0.05 eV. The other four differed by 0.3 to 0.5 eV (20 to 35% of r²SCAN's mean gap), two each way, so a search can miss a lower form. In cells four times as large, relaxed again in r²SCAN at the lower cutoff and with no new search, 55 formation energies moved by 0.13 eV, and 39 levels by 0.12 (root mean squares; both about 9% of that gap). Those of charged added O, of two holes and of two trapped electrons moved by up to 0.5. At the same structures, 16 r²SCAN levels differed in VASP by 0.04 eV, and 47 formation energies by 0.08 (root mean squares; 3 and 6% of that gap). No energy or level of this defect in an amorphous film was compared with a measurement, so those and their trends with composition are unchecked. In crystals, the enthalpies of making Zn(OH)₂, GaOOH and In(OH)₃ from their metals' oxides and water vapour were compared with measured ones, at 298 K and with r²SCAN's harmonic modes. HSE06's were 20% off (0.14 eV for each H₂O; a root mean square), within our bar of 0.2 eV, DD-PBE0's 19%, HISS's 18% and r²SCAN's 6%. HSE06's changes between metals were off by 97% of the measured changes (0.2 eV), which misses our bar of 50%, mostly as it binds GaOOH's water too weakly. The other hybrids' were about as far off, and r²SCAN's by 25%."], "members": [{"member": "5.84 g/cm³, cooled at 10 K/ps", "note": "Over 8 of 8 sites, with a standard error of about 0.07.", "r²SCAN": -0.33, "HSE06": -0.33, "DD-PBE0": -0.35, "HISS": -0.4, "HSE06, relaxed": -0.33}, {"member": "5.53 g/cm³, cooled at 10 K/ps", "note": "Over 8 of 8 sites, with a standard error of about 0.13.", "r²SCAN": -0.43, "HSE06": -0.41, "DD-PBE0": -0.44, "HISS": -0.52, "HSE06, relaxed": -0.41}, {"member": "5.24 g/cm³, cooled at 10 K/ps", "note": "Over 8 of 8 sites, with a standard error of about 0.07.", "r²SCAN": -0.22, "HSE06": -0.28, "DD-PBE0": -0.31, "HISS": -0.37, "HSE06, relaxed": -0.27}, {"member": "4.75 g/cm³, cooled at 10 K/ps", "note": "Over 8 of 8 sites, with a standard error of about 0.10.", "r²SCAN": -0.45, "HSE06": -0.46, "DD-PBE0": -0.49, "HISS": -0.52, "HSE06, relaxed": -0.47}], "agreement": {"margin": 0.19, "all methods": {"on_each_member's_sign": {"agree": 4, "disagree": 0}, "on_each_pair's_order": {"agree": 0, "disagree": 0, "too_close_to_tell": 6}}, "HSE06 against r²SCAN": {"on_each_member's_sign": {"agree": 4, "disagree": 0}, "on_each_pair's_order": {"agree": 0, "disagree": 0, "too_close_to_tell": 6}, "mean_difference": -0.0125, "mean_absolute_difference_as_percent_of_the_mean_size": 6.3, "mean_absolute_difference_in_changes_between_members_as_percent_of_their_mean_size": null}, "DD-PBE0 against r²SCAN": {"on_each_member's_sign": {"agree": 4, "disagree": 0}, "on_each_pair's_order": {"agree": 0, "disagree": 0, "too_close_to_tell": 6}, "mean_difference": -0.04, "mean_absolute_difference_as_percent_of_the_mean_size": 11.2, "mean_absolute_difference_in_changes_between_members_as_percent_of_their_mean_size": null}, "HISS against r²SCAN": {"on_each_member's_sign": {"agree": 4, "disagree": 0}, "on_each_pair's_order": {"agree": 0, "disagree": 0, "too_close_to_tell": 6}, "mean_difference": -0.095, "mean_absolute_difference_as_percent_of_the_mean_size": 26.6, "mean_absolute_difference_in_changes_between_members_as_percent_of_their_mean_size": null}, "HSE06, relaxed against r²SCAN": {"on_each_member's_sign": {"agree": 4, "disagree": 0}, "on_each_pair's_order": {"agree": 1, "disagree": 0, "too_close_to_tell": 5}, "mean_difference": -0.0125, "mean_absolute_difference_as_percent_of_the_mean_size": 6.3, "mean_absolute_difference_in_changes_between_members_as_percent_of_their_mean_size": null}}}]}